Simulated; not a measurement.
{"property": "hyperfine couplings of a paramagnetic defect, as ESR and ENDOR would see them", "host": "wurtzite GaN", "formula": "GaN", "defect": "Mn on a site of Ga next to a vacancy of N", "symbol": "Mn_Ga–v_N", "charge": 3, "spin_S": "2", "method": "Every coupling is calculated by DFT, and not measured, in the plane-wave PAW program VASP 6.6.1 (a patched build), with the tensors as in Szász, Hornos, Marsman and Gali (Phys. Rev. B 88, 075202). Each is under its method's name: the screened hybrid HSE06; DD-PBE0, an unscreened hybrid with a share of 1/ε∞ = 0.184 of exact exchange (with ε∞ from r²SCAN in our DFT code); the meta-GGA r²SCAN; or the GGA PBEsol. With less exact exchange a trapped carrier tends to spread further. The cell has 156 sites, on r²SCAN's lattice from our DFT code, with the Γ point alone, a cutoff of 405 eV and the PAW files Ga_d_GW, Mn_pv and N. The starting structure and the spin came from an earlier search over sites, shapes and spins, in r²SCAN and HSE06 in our DFT code. HSE06 relaxed it at that spin, aiming at forces under 0.05 eV/Å. Each method was then made self-consistent at that one structure and spin, from HSE06's orbitals. To show the one k-point's error, which is probably smaller in the hybrids, PBEsol was also run on a 2×2×2 Monkhorst–Pack mesh. The contact term includes VASP's perturbative term for the core's polarisation at Mn and N, which VASP finds with a GGA's potential in every method. It leaves out the frozen core's polarisation at Ga. No zero-field splitting is given, since this method can't give one for spins on heavier atoms or on separate anions. The calculation is scalar-relativistic, with no spin–orbit coupling, and so has no g shift and no orbital term. It has no vibrations either. Nuclear spins, moments and abundances are from EasySpin's table, after Stone (IAEA INDC(NDS)-0658 and 0650).", "lab_check": "For transition-metal guests' own nuclei, the method missed its check against 28 measured couplings: HSE06's median error in a coupling's size was 39%, with 8 within 30%. DD-PBE0's was 39%, r²SCAN's 51% and PBEsol's 48%. Even the 16 d³ and d⁵ ions of V to Fe, which have little orbital moment, were all too small in size in HSE06, by 30 to 57%. The 5 d⁷ and d⁸ ions of Co, Ni and Cu, whose orbital term is left out, were all too large, by 15 to 216%. For nuclei other than transition-metal guests' own, the method passed its check against 73 measured couplings of 45 centres: HSE06's median error in a coupling's size was 7%, with 65 within 30%. DD-PBE0's was 7%, r²SCAN's 10% and PBEsol's 19%. HSE06's median error in 16 measured quadrupole couplings' sizes was 8%, and 58 of 71 centres had the point group of their source's model. Signs weren't checked, and many of the measured values were read from abstracts or from others' tables. Another 8 measured centres have no finished calculation.", "known_error": "In tests in HSE06 on a few centres, the largest coupling of the atom with the most spin changed by up to 7% in a cell twice as large (5 centres, in SiC, AlN, Si₃N₄ and HfO₂), by up to 3% with a higher cutoff and finer grids (9 centres), and by under 1% when relaxed further (10). In the first two of those tests, weaker couplings changed by up to 11% and 6%. All of those were at the Γ point. For five more centres in smaller cells of InGaZnO₄, In₂O₃ and ZnO, three of them at a mean-value point, the higher cutoff and finer grids changed none by over 4%. In narrower gaps the spin reaches further, and the errors are larger: for Se⁺ in Si, in PBEsol, 512 sites on a mesh changed the nearest Si's coupling by about 20%, and a weaker one by over a factor of two. Each PAW file was tested on a few small radicals or free ions, against all-electron X2C in PySCF in the same functional, with the coupling's operator by our own code. Each isotope below has VASP's error in a for the worst test with s-like spin, and for the worst with pure p or d spin, whose a comes from polarisation alone, where there was such a test. Those errors are percentages of the all-electron HSE06 value, and a positive one lies on the side away from zero. With p or d spin, much of r²SCAN's and PBEsol's difference from HSE06 in a is this error in the core's treatment, so b and the atoms' spins compare the functionals more fairly. The field gradients weren't tested in that way. Quadrupole couplings of B, Zn, Ga, Ge and In may be somewhat off. Searching 61 defects again, with three times the random moves, found a lower state at 7 of their 183 stable charges (4%).", "definitions": "Couplings are for H = S·A·I, with the state's whole spin S, and include the sign of the isotope's magnetic moment. The isotropic part a is the contact term. The axial part b is half of the dipolar principal value of largest size, so an axial tensor has a + 2b along its axis and a − b across it. At g = 2, 28.0 MHz splits a line by 1 mT. Vzz is the electric field gradient's principal value of largest size, and η is |Vxx − Vyy|/|Vzz|. In the methods other than HSE06, b and Vzz are from the principal values whose axes lie nearest to HSE06's. An atom's spin is the net spin, in electrons, of all the space that is nearer to it than to any other atom, so a vacancy's is shared among its neighbours. The parts by angular momentum are those within its PAW sphere, which misses much of a diffuse orbital and can take in some of a neighbour's. Places are in Å from the defect's middle. They and the axes are in the Cartesian frame of the primitive cell below. A small v is a vacancy.", "notes": ["Spin lies in the d shell of Mn. Except in high-spin d⁵ and octahedral d³, the missing orbital term can change its couplings by up to a factor of three, or even their sign."], "structure_in_HSE06": {"in_words": "One Mn lies 0.33 Å from a 4-fold site of Ga, with 3 N at 1.88 to 1.91 Å. A 4-fold site of N is empty, 2.26 Å from the Mn.", "atoms_as_element_x_y_z_spin": ["Mn 0.94 0.54 0.32 3.91", "N 0.62 2.29 -0.29 0.01", "N 2.29 -0.61 -0.29 0.01", "N 0.67 0.39 2.20 -0.07", "Ga -0.93 -2.78 0.45 0.00", "Ga -2.88 0.59 0.45 0.00", "Ga -0.94 -0.54 -2.77 0.00"]}, "spin_on_all_atoms_by_element": {"HSE06": {"Ga": 0.1, "Mn": 3.9, "N": 0.0}, "DD-PBE0": {"Ga": 0.11, "Mn": 3.83, "N": 0.06}, "r²SCAN": {"Ga": 0.12, "Mn": 3.78, "N": 0.1}, "PBEsol": {"Ga": 0.15, "Mn": 3.59, "N": 0.26}, "PBEsol on the mesh": {"Ga": 0.15, "Mn": 3.59, "N": 0.26}}, "isotopes": {"⁵⁵Mn": {"I": "5/2", "γ/2π_MHz/T": 10.529, "Q_barn": 0.33, "natural_abundance_percent": 100.0, "tests_on_radicals": {"with pure d spin": {"all_electron_a_in_HSE06_MHz": -291, "VASP's_error_percent": {"HSE06": -9, "r²SCAN": 13, "PBEsol": 0}}}}, "⁶⁹Ga": {"I": "3/2", "γ/2π_MHz/T": 10.248, "Q_barn": 0.171, "natural_abundance_percent": 60.108, "tests_on_radicals": {"with s-like spin": {"all_electron_a_in_HSE06_MHz": 1783, "VASP's_error_percent": {"HSE06": -1, "r²SCAN": -3, "PBEsol": 0}}, "with pure p spin": {"all_electron_a_in_HSE06_MHz": -310, "VASP's_error_percent": {"HSE06": 22, "r²SCAN": 31, "PBEsol": 5}}, "VASP's_error_in_b_in_HSE06_percent": -2}}, "¹⁴N": {"I": "1", "γ/2π_MHz/T": 3.078, "Q_barn": 0.02044, "natural_abundance_percent": 99.632, "tests_on_radicals": {"with s-like spin": {"all_electron_a_in_HSE06_MHz": 127, "VASP's_error_percent": {"HSE06": 2, "r²SCAN": 13, "PBEsol": 5}}, "with pure p spin": {"all_electron_a_in_HSE06_MHz": 26.2, "VASP's_error_percent": {"HSE06": 6, "r²SCAN": 67, "PBEsol": 22}}, "VASP's_error_in_b_in_HSE06_percent": 3}}}, "about_the_shells": "No symmetry was imposed on the runs. The approximate point group has those of the crystal's operations that keep the nearby atoms within 0.07 Å (0.2 Å in a flexible network, if its bonds match), and the main spins and their couplings within 15%, in HSE06 or on a mesh if one was run. Spins and tensors are averaged over it, since the supercell and its k-point often have less symmetry than the defect. Where they split like nuclei by more than that, the group found is too low. A shell is the nuclei of one element that lie about as far from the defect's middle and whose principal values match within about 5% of the largest, by symmetry or by chance. Its values are their mean, and its place, neighbours and axis are those of one of them. Only the defect's own atoms, those with the most spin and the most strongly coupled are given, and none that lies nearly as close to the defect's image in the next cell. The values are for one frozen structure, whose spin can be gathered on fewer atoms than ESR finds. A real centre that hops or tunnels between like distortions shows their average, and one on another of the host's sites may differ.", "approximate_point_group": "Cs", "shells": [{"nucleus": "⁵⁵Mn", "count": 1, "role": "the defect's own and the one with the most spin in HSE06", "place_Å": "0.94 0.54 0.32", "neighbours": "3 N at 1.88 to 1.91 Å", "spin_on_each_atom": {"HSE06": 3.905, "DD-PBE0": 3.835, "r²SCAN": 3.781, "PBEsol": 3.589, "PBEsol on the mesh": 3.587}, "spin_in_its_sphere_in_HSE06": {"s": 0.061, "p": 0.043, "d": 3.622}, "isotropic_a_MHz": {"HSE06": 62.8, "DD-PBE0": 69.0, "r²SCAN": 107, "PBEsol": 91.9, "PBEsol on the mesh": 86.6}, "core's_part_of_a_in_HSE06_MHz": -232, "axial_b_MHz": {"HSE06": 18.4, "DD-PBE0": 18.7, "r²SCAN": 16.7, "PBEsol": 18.5, "PBEsol on the mesh": 19.0}, "principal_values_in_HSE06_MHz": [99.6, 54.5, 34.4], "axis_of_b_in_HSE06": "0.85 0.49 0.19", "quadrupole_coupling_eQVzz/h_MHz": {"HSE06": -108, "DD-PBE0": -108, "r²SCAN": -109, "PBEsol": -106, "PBEsol on the mesh": -105}, "η_in_HSE06": 0.84}, {"nucleus": "⁶⁹Ga", "count": 1, "place_Å": "-0.93 -0.53 2.88", "from_the_nearest_atom_with_the_most_spin_Å": 3.34, "neighbours": "4 N at 1.94 to 1.97 Å", "spin_on_each_atom": {"HSE06": 0.01, "DD-PBE0": 0.011, "r²SCAN": 0.013, "PBEsol": 0.015, "PBEsol on the mesh": 0.015}, "spin_in_its_sphere_in_HSE06": {"s": 0.004, "p": 0.006}, "isotropic_a_MHz": {"HSE06": 19.1, "DD-PBE0": 19.6, "r²SCAN": 23.1, "PBEsol": 22.1, "PBEsol on the mesh": 22.1}, "axial_b_MHz": {"HSE06": 1.06, "DD-PBE0": 1.15, "r²SCAN": 1.26, "PBEsol": 1.47, "PBEsol on the mesh": 1.45}, "principal_values_in_HSE06_MHz": [21.2, 18.2, 18.0], "axis_of_b_in_HSE06": "0.72 0.41 -0.56", "quadrupole_coupling_eQVzz/h_MHz": {"HSE06": -7.32, "DD-PBE0": -7.18, "r²SCAN": -6.66, "PBEsol": -6.42, "PBEsol on the mesh": -6.42}, "η_in_HSE06": 0.8}, {"nucleus": "⁶⁹Ga", "count": 2, "place_Å": "2.28 -2.43 0.34", "from_the_nearest_atom_with_the_most_spin_Å": 3.26, "neighbours": "4 N at 1.92 to 1.95 Å", "spin_on_each_atom": {"HSE06": 0.013, "DD-PBE0": 0.014, "r²SCAN": 0.015, "PBEsol": 0.017, "PBEsol on the mesh": 0.017}, "spin_in_its_sphere_in_HSE06": {"s": 0.004, "p": 0.007, "d": 0.003}, "isotropic_a_MHz": {"HSE06": 17.9, "DD-PBE0": 18.7, "r²SCAN": 21.1, "PBEsol": 22.0, "PBEsol on the mesh": 22.3}, "axial_b_MHz": {"HSE06": 1.36, "DD-PBE0": 1.42, "r²SCAN": 1.48, "PBEsol": 1.6, "PBEsol on the mesh": 1.59}, "principal_values_in_HSE06_MHz": [20.6, 16.8, 16.3], "axis_of_b_in_HSE06": "0.00 0.94 -0.34", "quadrupole_coupling_eQVzz/h_MHz": {"HSE06": -9.62, "DD-PBE0": -9.6, "r²SCAN": -9.31, "PBEsol": -9.4, "PBEsol on the mesh": -9.24}, "η_in_HSE06": 0.55}, {"nucleus": "⁶⁹Ga", "count": 2, "place_Å": "2.28 -0.56 2.91", "from_the_nearest_atom_with_the_most_spin_Å": 3.12, "neighbours": "4 N at 1.93 to 1.99 Å", "spin_on_each_atom": {"HSE06": 0.009, "DD-PBE0": 0.009, "r²SCAN": 0.011, "PBEsol": 0.012, "PBEsol on the mesh": 0.012}, "spin_in_its_sphere_in_HSE06": {"s": 0.003, "p": 0.007}, "isotropic_a_MHz": {"HSE06": 15.8, "DD-PBE0": 15.9, "r²SCAN": 18.3, "PBEsol": 17.9, "PBEsol on the mesh": 19.2}, "axial_b_MHz": {"HSE06": 1.18, "DD-PBE0": 1.24, "r²SCAN": 1.28, "PBEsol": 1.46, "PBEsol on the mesh": 1.44}, "principal_values_in_HSE06_MHz": [18.1, 14.8, 14.4], "axis_of_b_in_HSE06": "0.74 -0.47 0.47", "quadrupole_coupling_eQVzz/h_MHz": {"HSE06": 14.3, "DD-PBE0": 14.2, "r²SCAN": 13.6, "PBEsol": 13.7, "PBEsol on the mesh": 13.7}, "η_in_HSE06": 0.24}, {"nucleus": "⁶⁹Ga", "count": 2, "place_Å": "3.90 0.38 0.33", "from_the_nearest_atom_with_the_most_spin_Å": 2.97, "neighbours": "4 N at 1.92 to 1.98 Å", "spin_on_each_atom": {"HSE06": 0.01, "DD-PBE0": 0.01, "r²SCAN": 0.011, "PBEsol": 0.014, "PBEsol on the mesh": 0.014}, "spin_in_its_sphere_in_HSE06": {"s": 0.002, "p": 0.005, "d": 0.002}, "isotropic_a_MHz": {"HSE06": 11.4, "DD-PBE0": 11.8, "r²SCAN": 13.6, "PBEsol": 14.1, "PBEsol on the mesh": 14.9}, "axial_b_MHz": {"HSE06": 1.22, "DD-PBE0": 1.28, "r²SCAN": 1.32, "PBEsol": 1.55, "PBEsol on the mesh": 1.56}, "principal_values_in_HSE06_MHz": [13.8, 10.5, 9.78], "axis_of_b_in_HSE06": "0.92 0.33 0.19", "quadrupole_coupling_eQVzz/h_MHz": {"HSE06": 14.9, "DD-PBE0": 15.0, "r²SCAN": 14.7, "PBEsol": 15.0, "PBEsol on the mesh": 14.8}, "η_in_HSE06": 0.63}, {"nucleus": "⁶⁹Ga", "count": 2, "place_Å": "2.27 -0.57 -2.28", "from_the_nearest_atom_with_the_most_spin_Å": 3.13, "neighbours": "4 N at 1.92 to 1.99 Å", "spin_on_each_atom": {"HSE06": 0.002, "DD-PBE0": 0.003, "r²SCAN": 0.003, "PBEsol": 0.004, "PBEsol on the mesh": 0.004}, "spin_in_its_sphere_in_HSE06": {"s": 0.002}, "isotropic_a_MHz": {"HSE06": 9.37, "DD-PBE0": 9.31, "r²SCAN": 10.7, "PBEsol": 9.61, "PBEsol on the mesh": 8.92}, "axial_b_MHz": {"HSE06": 0.66, "DD-PBE0": 0.67, "r²SCAN": 0.67, "PBEsol": 0.73, "PBEsol on the mesh": 0.74}, "principal_values_in_HSE06_MHz": [10.7, 8.95, 8.48], "axis_of_b_in_HSE06": "-0.54 0.39 0.74", "quadrupole_coupling_eQVzz/h_MHz": {"HSE06": 15.6, "DD-PBE0": 15.6, "r²SCAN": 15.4, "PBEsol": 15.5, "PBEsol on the mesh": 15.4}, "η_in_HSE06": 0.91}, {"nucleus": "¹⁴N", "count": 1, "place_Å": "0.67 0.39 2.20", "from_the_nearest_atom_with_the_most_spin_Å": 1.91, "neighbours": "1 Mn at 1.91 Å and 3 Ga at 1.97 to 1.99 Å", "spin_on_each_atom": {"HSE06": -0.072, "DD-PBE0": -0.051, "r²SCAN": -0.035, "PBEsol": 0.013, "PBEsol on the mesh": 0.01}, "spin_in_its_sphere_in_HSE06": {"s": -0.006, "p": -0.074}, "isotropic_a_MHz": {"HSE06": -3.09, "DD-PBE0": -2.63, "r²SCAN": -1.7, "PBEsol": -1.66, "PBEsol on the mesh": -1.74}, "core's_part_of_a_in_HSE06_MHz": 1.27, "axial_b_MHz": {"HSE06": -1.76, "DD-PBE0": -1.59, "r²SCAN": -1.5, "PBEsol": -1.14, "PBEsol on the mesh": -1.15}, "principal_values_in_HSE06_MHz": [-6.6, -1.53, -1.14], "axis_of_b_in_HSE06": "-0.04 -0.02 1.00", "quadrupole_coupling_eQVzz/h_MHz": {"HSE06": 1.08, "DD-PBE0": 1.01, "r²SCAN": 0.92, "PBEsol": 0.75, "PBEsol on the mesh": 0.75}, "η_in_HSE06": 0.37}, {"nucleus": "¹⁴N", "count": 2, "place_Å": "0.62 2.29 -0.29", "from_the_nearest_atom_with_the_most_spin_Å": 1.88, "neighbours": "1 Mn at 1.88 Å and 3 Ga at 1.93 to 1.99 Å", "spin_on_each_atom": {"HSE06": 0.013, "DD-PBE0": 0.026, "r²SCAN": 0.036, "PBEsol": 0.068, "PBEsol on the mesh": 0.068}, "spin_in_its_sphere_in_HSE06": {"s": -0.001, "p": -0.018}, "isotropic_a_MHz": {"HSE06": 0.17, "DD-PBE0": 0.36, "r²SCAN": 1.18, "PBEsol": 0.58, "PBEsol on the mesh": 0.6}, "core's_part_of_a_in_HSE06_MHz": 0.24, "axial_b_MHz": {"HSE06": -1.28, "DD-PBE0": -1.24, "r²SCAN": -1.27, "PBEsol": -1.13, "PBEsol on the mesh": -1.12}, "principal_values_in_HSE06_MHz": [-2.39, 2.06, 0.85], "axis_of_b_in_HSE06": "-0.42 -0.41 0.81", "quadrupole_coupling_eQVzz/h_MHz": {"HSE06": -1.17, "DD-PBE0": -1.15, "r²SCAN": -1.16, "PBEsol": -1.09, "PBEsol on the mesh": -1.07}, "η_in_HSE06": 0.64}], "agreement_between_methods": {"about": "Each is against HSE06. The overlap is 1 − Σ|s − s′|/Σ(|s| + |s′|) over all atoms, and is 1 where their spins are the same. The counts and the mean are over the shells above that have a principal value of 5 MHz or more in HSE06, and the mean is of the changes' sizes, in the principal value whose axis lies nearest to that of HSE06's largest.", "DD-PBE0": {"overlap_of_the_atoms'_spins": 0.98, "shells_with_the_same_sign_of_a": "7 of 7", "same_strongest_shell": true, "mean_change_in_the_largest_principal_value_percent": 5}, "r²SCAN": {"overlap_of_the_atoms'_spins": 0.97, "shells_with_the_same_sign_of_a": "7 of 7", "same_strongest_shell": true, "mean_change_in_the_largest_principal_value_percent": 22}, "PBEsol": {"overlap_of_the_atoms'_spins": 0.92, "shells_with_the_same_sign_of_a": "7 of 7", "same_strongest_shell": true, "mean_change_in_the_largest_principal_value_percent": 22}}, "host_crystal": {"space_group": "P6_3mc", "primitive_cell_Å": ["3.1839 0.0000 0.0000", "-1.5920 2.7574 0.0000", "0.0000 0.0000 5.1846"], "supercell_matrix": [[3, -1, 1], [-2, -3, 2], [1, -2, -2]], "nearest_image_Å": 12.6}, "run_times": ["a rough start in PBEsol or PBEsol+U, an HSE06 relaxation, and the couplings in HSE06 and then in the three other methods, and in PBEsol on a mesh, in VASP (155 atoms): 8,141 s on 32 vCPUs (Intel Xeon)."]}